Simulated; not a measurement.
{"material": "amorphous SiO₂/largely crystalline HfO₂ with an oxide layer of 75% Sn and 25% Sc", "family": "dipole layers between amorphous silica and largely crystalline hafnia", "design": {"dopant": "Sc", "codopant": "Sn", "share": 75}, "added_cations_1e14_per_cm2": {"Sc": 1.81, "Sn": 5.44}, "method": "Learned potentials made this structure. NEP89 quenched the two films, and PET-MAD relaxed them, and then, with every mass set to 25 u, melted the middle of the stack at 5000 K, held it at 3200 K for 4.5 ps, cooled it to 1400 K in 9 ps and then to 100 K, and relaxed it. r²SCAN at 500 eV (PAW, Γ point, dipole correction) then relaxed it for up to 12 steps, towards 0.12 eV/Å. Atoms tagged 0 stayed where the potentials put them, and those tagged 2 moved as one body. The undoped stacks' and crystalline oxides' values were calculated beforehand in the DFT code, with the same PAW files. A threshold shift is the vacuum step of a blank, which is the same stack with a layer of HfO₂, less this stack's.", "check_against_measurements": "This method missed its check: for six elements, differences between mean shifts were 0.32 V off, where 0.25 was allowed and predicting no change gives 0.44. That supports a large change's direction, and not its size. The other quantities are unchecked. Measured with Sc alone, in other stacks: −0.05 V for a whole film of its oxide, with fixed charge taken out (Adachi et al., ECS Transactions 11(4), 157, 2007). No measured shift was compared for Sn.", "limits": "There is no silicon channel, gate metal or fixed charge, and the layer was put at the interface by hand. The potentials have no explicit long-range electrostatics. PET-MAD's energies favour large dipoles more than r²SCAN's do, so it probably exaggerates differences between layers. The slab's free faces can set its gap. The melt's height is fixed by an assumed volume for each oxide, which the added thickness mostly repeats.", "note": "This is one small glass. Its step scatters from glass to glass by 0.6 to 1.2 V, depending on the layer, so only the mean of many is a prediction. A state's shares are as the DFT code divides it among the atoms, and another division would give other shares.", "zero_of_the_shifts": "The blank only adds HfO₂ to HfO₂, which should shift nothing, yet its vacuum step lies 0.26 ± 0.05 V from that of the stack with no layer, for an unknown cause. So the zero of these shifts is unsure by about that much, and those from the blank were mostly more negative than the measured ones. This layer's mean shift is negative from the blank and positive from the stack with no layer, so the calculation doesn't show which way it moves a threshold.", "threshold_shift_of_all_cells_V": {"mean": -0.063, "standard_error": 0.071, "cells": 120, "mean_from_the_stack_with_no_layer": 0.221}, "r2SCAN": {"vacuum_step_hafnia_less_silica_eV": -2.085, "slab_gap_eV": 3.051, "highest_filled_state_shares": {"O": 0.96, "Si": 0.03, "Hf": 0.0, "Sc": 0.0, "Sn": 0.01}, "lowest_empty_state_shares": {"O": 0.56, "Si": 0.04, "Hf": 0.02, "Sc": 0.03, "Sn": 0.35}, "threshold_shift_V": 0.395, "largest_force_left_eV_per_angstrom": 0.102, "dopants": {"Sc": {"effective_coordination_number": 3.95, "oxygen_bond_angstrom": 2.008, "share_of_its_oxygens_on_Si": 0.22, "share_of_its_oxygens_on_Hf": 0.44}, "Sn": {"effective_coordination_number": 4.55, "oxygen_bond_angstrom": 1.997, "share_of_its_oxygens_on_Si": 0.6, "share_of_its_oxygens_on_Hf": 0.28}}, "Si_O_Si_bridges": 40, "oxygens_on_one_Si": 16, "O_O_bonds": 0}, "structure_from_the_learned_potentials": {"cell_angstrom": [10.5, 10.5, 29.0], "elements": "O O O O O O O O O Si O O Si Si O Si Si Si O O O O O O O Si O O O O O Si O O O O O O O O O O Si Si Si O Si O O O Si O O O Si Si O O Si Si Si O Si O Si Si O O Si O Si Si O Hf O O O O O O O Hf Hf O O O Hf Hf O Hf O O O Hf Hf O Hf O O O Hf O O O O O O Hf O O O O Hf O O Hf O Hf Hf O O O O Hf O Hf O O O O O Hf O Hf Hf O Hf Hf O Hf O Hf O O O Sc O O Sn O O O Sc Sn O Sn O O O Sn Sn O O Sn O O O", "tags": "10010001001010111010110111011000110111100011001000000010111011111011000022212112122111212112221111111212121121222111112212211211122222122122212211111111111111111111111", "positions_angstrom": [[1.527, 2.573, 10.05], [7.977, 2.748, 6.783], [0.426, 9.484, 7.365], [0.969, 1.232, 12.617], [2.584, 2.646, 5.656], [4.185, 0.449, 6.117], [9.515, 9.741, 5.179], [1.425, 5.876, 9.654], [2.039, 4.202, 7.682], [7.746, 1.691, 7.979], [0.57, 6.128, 12.306], [6.371, 1.012, 7.522], [2.243, 1.225, 9.432], [0.568, 9.525, 5.739], [8.756, 1.191, 11.474], [5.286, 4.933, 9.593], [1.794, 6.069, 11.193], [9.56, 9.828, 8.153], [7.025, 10.418, 9.809], [1.297, 8.131, 5.242], [8.381, 6.05, 10.129], [3.844, 1.194, 9.852], [8.597, 4.931, 5.542], [7.637, 7.335, 12.194], [7.57, 2.349, 9.444], [4.584, 2.145, 10.934], [0.085, 3.268, 6.154], [5.783, 5.84, 10.873], [4.731, 3.565, 10.232], [8.351, 9.051, 7.398], [9.152, 0.88, 7.983], [5.559, 10.349, 6.775], [0.461, 6.242, 15.113], [2.716, 7.382, 11.386], [2.138, 6.81, 7.417], [1.527, 10.486, 10.2], [9.61, 9.395, 9.698], [6.036, 1.654, 11.477], [2.622, 4.744, 11.615], [9.245, 4.48, 8.126], [2.243, 1.184, 7.808], [7.773, 6.522, 7.493], [7.1, 6.802, 10.791], [5.363, 9.387, 12.526], [9.147, 3.828, 6.617], [1.614, 5.299, 5.359], [7.477, 4.758, 16.424], [8.038, 7.598, 5.156], [1.598, 0.23, 5.406], [6.657, 4.666, 8.752], [1.607, 3.85, 6.164], [4.051, 5.562, 8.675], [10.165, 6.702, 6.522], [6.602, 9.758, 5.635], [7.393, 1.272, 10.636], [1.216, 6.734, 6.082], [4.726, 0.073, 13.484], [4.69, 8.012, 13.065], [5.888, 9.298, 9.527], [2.69, 1.112, 6.238], [1.198, 5.738, 13.785], [6.635, 7.895, 9.698], [8.211, 8.568, 13.08], [5.005, 9.452, 10.939], [3.093, 7.768, 12.927], [8.066, 5.465, 8.673], [0.166, 2.124, 16.382], [9.612, 9.214, 12.629], [8.619, 6.443, 6.12], [5.19, 9.317, 8.007], [2.451, 5.576, 8.43], [8.099, 9.102, 5.786], [5.51, 3.914, 22.027], [4.04, 7.414, 23.414], [2.745, 2.168, 23.789], [1.14, 4.048, 13.787], [5.187, 9.164, 23.84], [6.907, 5.61, 20.153], [5.748, 9.33, 16.338], [8.04, 3.916, 21.837], [9.443, 5.754, 19.95], [6.627, 5.664, 22.318], [1.376, 2.167, 22.314], [1.622, 5.551, 20.134], [9.476, 9.141, 19.843], [6.014, 5.586, 16.45], [1.377, 9.166, 22.312], [0.407, 5.643, 18.563], [10.438, 2.164, 23.841], [3.058, 0.352, 19.73], [4.446, 7.381, 18.161], [2.746, 9.169, 23.787], [2.744, 5.67, 23.788], [4.04, 0.414, 23.417], [8.349, 3.909, 19.74], [4.156, 2.163, 19.912], [3.079, 3.869, 19.638], [9.616, 0.416, 18.08], [9.855, 3.92, 18.342], [6.973, 7.422, 18.254], [5.635, 9.123, 18.292], [2.79, 7.416, 21.83], [1.651, 7.396, 18.253], [5.185, 5.664, 23.839], [1.654, 2.243, 20.149], [7.995, 5.667, 23.793], [6.9, 2.256, 20.085], [5.587, 1.968, 18.434], [0.26, 3.917, 22.028], [6.934, 9.173, 20.168], [0.261, 7.416, 22.026], [10.439, 9.166, 23.84], [9.291, 7.416, 23.42], [5.433, 1.888, 16.322], [9.419, 2.1, 19.965], [5.633, 5.789, 18.518], [2.642, 6.513, 13.842], [0.483, 9.138, 18.474], [4.039, 3.913, 23.418], [8.04, 0.416, 21.835], [9.711, 7.378, 17.959], [7.996, 2.168, 23.794], [8.042, 7.415, 21.835], [0.391, 2.155, 18.533], [4.654, 3.884, 18.043], [6.628, 2.166, 22.319], [4.17, 9.121, 19.935], [6.959, 0.411, 18.224], [4.132, 5.609, 19.925], [2.79, 0.416, 21.831], [5.512, 0.416, 22.027], [9.293, 0.414, 23.418], [0.262, 0.416, 22.023], [1.375, 5.667, 22.314], [3.082, 7.422, 19.709], [5.187, 2.165, 23.844], [6.628, 9.165, 22.317], [8.251, 0.382, 19.726], [5.514, 7.415, 22.026], [9.29, 3.915, 23.421], [7.996, 9.168, 23.792], [8.277, 7.458, 19.728], [2.788, 3.916, 21.833], [10.437, 5.666, 23.842], [8.801, 5.59, 16.323], [1.809, 3.142, 15.625], [3.389, 4.214, 15.232], [3.534, 2.156, 12.252], [1.692, 3.065, 11.97], [1.624, 0.376, 18.284], [2.529, 1.459, 15.07], [2.261, 9.121, 13.295], [6.127, 0.275, 15.219], [9.559, 7.386, 15.89], [7.084, 3.723, 15.248], [2.75, 0.508, 13.427], [8.06, 0.61, 15.054], [1.658, 9.136, 20.179], [0.023, 9.192, 16.248], [5.113, 3.784, 15.818], [9.641, 0.486, 16.047], [6.909, 9.598, 12.992], [8.29, 8.073, 14.613], [10.303, 10.448, 11.23], [7.282, 4.066, 17.956], [1.809, 3.849, 17.966], [4.416, 0.359, 18.231]]}, "structure_after_r2SCAN": {"cell_angstrom": [10.5, 10.5, 29.0], "elements": "O O O O O O O O O Si O O Si Si O Si Si Si O O O O O O O Si O O O O O Si O O O O O O O O O O Si Si Si O Si O O O Si O O O Si Si O O Si Si Si O Si O Si Si O O Si O Si Si O Hf O O O O O O O Hf Hf O O O Hf Hf O Hf O O O Hf Hf O Hf O O O Hf O O O O O O Hf O O O O Hf O O Hf O Hf Hf O O O O Hf O Hf O O O O O Hf O Hf Hf O Hf Hf O Hf O Hf O O O Sc O O Sn O O O Sc Sn O Sn O O O Sn Sn O O Sn O O O", "tags": "10010001001010111010110111011000110111100011001000000010111011111011000022212112122111212112221111111212121121222111112212211211122222122122212211111111111111111111111", "positions_angstrom": [[1.513, 2.557, 10.023], [7.977, 2.748, 6.783], [0.426, 9.484, 7.365], [0.949, 1.203, 12.601], [2.584, 2.646, 5.656], [4.185, 0.449, 6.117], [9.515, 9.741, 5.179], [1.399, 5.855, 9.637], [2.039, 4.202, 7.682], [7.746, 1.691, 7.979], [0.506, 6.074, 12.286], [6.371, 1.012, 7.522], [2.24, 1.203, 9.426], [0.568, 9.525, 5.739], [8.745, 1.171, 11.465], [5.279, 4.923, 9.587], [1.74, 6.049, 11.179], [9.56, 9.828, 8.153], [7.006, 10.404, 9.824], [1.297, 8.131, 5.242], [8.384, 6.038, 10.13], [3.838, 1.184, 9.854], [8.597, 4.931, 5.542], [7.628, 7.277, 12.2], [7.56, 2.34, 9.446], [4.573, 2.14, 10.932], [0.085, 3.268, 6.154], [5.775, 5.823, 10.869], [4.715, 3.56, 10.228], [8.351, 9.051, 7.398], [9.152, 0.88, 7.983], [5.559, 10.349, 6.775], [0.399, 6.034, 15.111], [2.622, 7.384, 11.394], [2.138, 6.81, 7.417], [1.522, 10.475, 10.21], [9.61, 9.383, 9.695], [6.022, 1.652, 11.479], [2.586, 4.738, 11.615], [9.245, 4.48, 8.126], [2.243, 1.184, 7.808], [7.773, 6.522, 7.493], [7.094, 6.776, 10.786], [5.29, 9.328, 12.48], [9.147, 3.828, 6.617], [1.614, 5.299, 5.359], [7.288, 4.523, 16.232], [8.038, 7.598, 5.156], [1.598, 0.23, 5.406], [6.657, 4.666, 8.752], [1.607, 3.85, 6.164], [4.051, 5.562, 8.675], [10.165, 6.702, 6.522], [6.602, 9.758, 5.635], [7.376, 1.264, 10.639], [1.216, 6.734, 6.082], [4.674, 0.028, 13.427], [4.611, 7.968, 13.036], [5.88, 9.281, 9.52], [2.69, 1.112, 6.238], [1.153, 5.644, 13.747], [6.643, 7.888, 9.71], [8.162, 8.537, 13.06], [4.954, 9.411, 10.898], [3.006, 7.752, 12.934], [8.066, 5.465, 8.673], [0.086, 1.859, 16.256], [9.562, 9.201, 12.631], [8.619, 6.443, 6.12], [5.19, 9.317, 8.007], [2.451, 5.576, 8.43], [8.099, 9.102, 5.786], [5.392, 3.645, 21.888], [3.922, 7.146, 23.275], [2.627, 1.899, 23.65], [1.071, 3.962, 13.709], [5.069, 8.895, 23.701], [6.786, 5.34, 20.01], [5.644, 9.106, 16.204], [7.922, 3.647, 21.698], [9.324, 5.491, 19.821], [6.509, 5.395, 22.179], [1.258, 1.898, 22.175], [1.505, 5.274, 20.002], [9.35, 8.876, 19.707], [5.834, 5.352, 16.323], [1.259, 8.897, 22.173], [0.289, 5.379, 18.441], [10.32, 1.895, 23.702], [2.931, 0.094, 19.594], [4.312, 7.129, 18.028], [2.628, 8.9, 23.648], [2.626, 5.401, 23.649], [3.922, 0.145, 23.278], [8.219, 3.654, 19.585], [4.032, 1.901, 19.796], [2.966, 3.613, 19.513], [9.485, 0.155, 17.939], [9.722, 3.667, 18.19], [6.848, 7.158, 18.114], [5.502, 8.865, 18.143], [2.672, 7.147, 21.691], [1.513, 7.132, 18.141], [5.067, 5.395, 23.7], [1.53, 1.989, 20.005], [7.877, 5.398, 23.654], [6.777, 2.009, 19.94], [5.448, 1.705, 18.311], [0.142, 3.648, 21.889], [6.812, 8.909, 20.023], [0.143, 7.148, 21.888], [10.321, 8.897, 23.701], [9.173, 7.147, 23.281], [5.301, 1.675, 16.22], [9.291, 1.84, 19.821], [5.502, 5.54, 18.383], [2.545, 6.497, 13.846], [0.359, 8.877, 18.355], [3.921, 3.645, 23.279], [7.922, 0.147, 21.696], [9.567, 7.103, 17.83], [7.879, 1.899, 23.655], [7.924, 7.146, 21.696], [0.26, 1.895, 18.402], [4.514, 3.632, 17.936], [6.51, 1.897, 22.18], [4.048, 8.866, 19.807], [6.826, 0.162, 18.089], [4.015, 5.357, 19.804], [2.672, 0.147, 21.692], [5.394, 0.147, 21.888], [9.175, 0.146, 23.279], [0.144, 0.147, 21.884], [1.258, 5.399, 22.175], [2.961, 7.168, 19.576], [5.069, 1.896, 23.705], [6.51, 8.897, 22.178], [8.125, 0.121, 19.581], [5.396, 7.146, 21.887], [9.172, 3.646, 23.282], [7.878, 8.899, 23.653], [8.149, 7.193, 19.592], [2.67, 3.647, 21.694], [10.32, 5.397, 23.703], [8.603, 5.361, 16.062], [1.647, 3.063, 15.586], [3.218, 4.177, 15.209], [3.514, 2.152, 12.242], [1.674, 3.038, 11.928], [1.487, 0.109, 18.16], [2.543, 1.439, 15.066], [2.2, 9.113, 13.316], [6.079, 0.092, 15.144], [9.429, 7.14, 15.796], [6.846, 3.505, 15.058], [2.718, 0.495, 13.422], [7.995, 0.5, 14.973], [1.54, 8.872, 20.048], [-0.05, 8.931, 16.151], [4.914, 3.553, 15.709], [9.584, 0.215, 15.912], [6.835, 9.528, 12.959], [8.226, 8.05, 14.599], [10.29, 10.428, 11.229], [7.16, 3.843, 17.779], [1.678, 3.605, 17.827], [4.279, 0.101, 18.095]]}, "run_times": ["melt and quench of 2 cells with the learned potential PET-MAD, 64 runs (167 atoms): 2,119 to 5,516 s each on 4 vCPUs (AMD EPYC, Intel Xeon).", "r²SCAN relaxation, 127 runs (167 atoms): 116 to 1,240 s each on 16 vCPUs (AMD EPYC, Intel Xeon).", "HSE06 single point, 4 runs (167 atoms): 439 to 842 s each on 16 vCPUs (AMD EPYC, Intel Xeon)."]}